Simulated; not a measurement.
{"formula": "PbMgF6", "space_group": "R-3", "property": "infrared spectrum", "method": {"name": "r²SCAN, from the harmonic vibrations at Γ and the Born charges", "program": "dft", "known_error": "In our tests of r²SCAN on 200 measured infrared and Raman lines of 41 crystals, half of the frequencies were within 1.6% and nine in ten within 7%, soft ones worst, but no intensity was compared with a measurement."}, "notes": ["By symmetry, the optical modes are 3Ag + 3Eg, seen in Raman spectra alone; and 4Au + 4Eu, seen in infrared spectra alone.", "Only a few kinds of bond are examined in naming a mode's motion, so it may also stretch others.", "The lines are at their harmonic, transverse frequencies. Stability away from Γ wasn't calculated. Intensities are areas, averaged over directions and for a mole of the formula as it's written. A relative one has the largest as 100, and is null where symmetry forbids the line. Brackets give the direction of the field that is absorbed. Only the main shares of the kinetic energy are given.", "The values leave out spin–orbit coupling.", "The remaining notes are on the crystal's structure and ground state.", "The gap of a halide in r²SCAN is typically 25 to 35% too narrow, by our tests."], "caution": "The crystal's structure or ground state is in some doubt; see the notes after the results.", "values": {"infrared_active_lines": 8, "strongest_line_cm-1": 519, "its_intensity_km_per_mol": 673, "total_intensity_km_per_mol": 1953, "highest_polar_longitudinal_frequency_cm-1": 607, "lines": [{"frequency_cm-1": 124, "symmetry": "Eg", "relative_intensity": null, "raman_active": true, "kinetic_energy": "F 100%"}, {"frequency_cm-1": 131, "symmetry": "Eu (⊥ c)", "relative_intensity": 13, "raman_active": false, "kinetic_energy": "F 93%"}, {"frequency_cm-1": 156, "symmetry": "Au (∥ c)", "relative_intensity": 18, "raman_active": false, "kinetic_energy": "F 77%, Pb 23%"}, {"frequency_cm-1": 184, "symmetry": "Eu (⊥ c)", "relative_intensity": 23, "raman_active": false, "kinetic_energy": "F 64%, Pb 19%, Mg 16%"}, {"frequency_cm-1": 202, "symmetry": "Au (∥ c)", "relative_intensity": 8, "raman_active": false, "kinetic_energy": "F 86%"}, {"frequency_cm-1": 208, "symmetry": "Ag", "relative_intensity": null, "raman_active": true, "kinetic_energy": "F 100%"}, {"frequency_cm-1": 239, "symmetry": "Ag", "relative_intensity": null, "raman_active": true, "kinetic_energy": "F 100%"}, {"frequency_cm-1": 260, "symmetry": "Eg", "relative_intensity": null, "raman_active": true, "kinetic_energy": "F 100%"}, {"frequency_cm-1": 359, "symmetry": "Eu (⊥ c)", "relative_intensity": 52, "raman_active": false, "kinetic_energy": "Mg 70%, F 22%", "motion": "stretches Mg–F"}, {"frequency_cm-1": 369, "symmetry": "Au (∥ c)", "relative_intensity": 13, "raman_active": false, "kinetic_energy": "Mg 72%, F 18%", "motion": "stretches Mg–F"}, {"frequency_cm-1": 430, "symmetry": "Eg", "relative_intensity": null, "raman_active": true, "kinetic_energy": "F 100%", "motion": "stretches Pb–F"}, {"frequency_cm-1": 515, "symmetry": "Au (∥ c)", "relative_intensity": 63, "raman_active": false, "kinetic_energy": "F 87%", "motion": "stretches Pb–F and Mg–F"}, {"frequency_cm-1": 519, "symmetry": "Eu (⊥ c)", "relative_intensity": 100, "raman_active": false, "kinetic_energy": "F 88%", "motion": "stretches Pb–F and Mg–F"}, {"frequency_cm-1": 565, "symmetry": "Ag", "relative_intensity": null, "raman_active": true, "kinetic_energy": "F 100%", "motion": "stretches Pb–F"}]}, "structure": {"cell": {"a": 5.185, "c": 14.162}, "sites": [["Pb", "3a", 0, 0, 0], ["Mg", "3b", 0, 0, 0.5], ["F", "18f", 0.0093, 0.3714, 0.2482]], "relaxed_in": "r²SCAN", "starting_structure": "a measured one from the Crystallography Open Database"}, "ground_state": {"method": "r²SCAN", "program": "dft", "energy_above_hull_meV_per_atom": 0, "magnetic_order": "none"}, "notes_on_the_results": {"notes": ["The Born charges, as means over directions and each element's atoms, are 3.71 for Pb, 2.32 for Mg and −1.00 for F. A line's dipole needn't follow from the mean Born charges, since their principal values run from −1.60 to −0.68 for F.", "The remaining notes are on the crystal's structure and ground state.", "Learned potentials relaxed some other structures of this formula and put them higher, and DFT didn't calculate them, so one may still be lower."]}, "run_times": {"this_property": ["r²SCAN DFPT Γ-point phonons, permittivity and Born charges with their ground state (8 atoms, 98 k-points, further k-points of its own for the field's response): 14 s on 16 vCPUs (AMD EPYC)."]}}